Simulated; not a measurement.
{"series": "Guests put into the same voids of amorphous Ta₅₀Si₂₀N₃₀, in which only the guest changes", "guest": "Sn", "host": "amorphous Ta₅₀Si₂₀N₃₀", "what": "One extra Sn atom, put in turn into each cell's roomiest void and the roomiest that lies 4.5 Å or more from that, and the lowest way that was found out of the place in which it comes to rest. That can be the site of a host atom, which it has pushed away. These are single hops, often uphill or with neighbours moving too, and not a path across the film.", "method": "Plane-wave PAW DFT in our DFT code, in neutral cells at the host's own lattice, with a Gaussian smearing of 0.1 eV and no vibrational terms. r²SCAN relaxed the atoms to about 0.025 eV/Å, and ran climbing-image elastic bands to 0.06, at the one k-point (¼, ¼, ¼) and without the program's default test that a top has only one unstable direction. Its energies are single points with a search for lower electronic states, on a shifted 2×2×2 mesh, with a smooth cutoff centred on 510 eV, and are extrapolated to no smearing. PBEsol and RPBE have the same structures, scaled to the host's volume in that functional, with no relaxation or search of their own, so a very low barrier can come out negative. They start from r²SCAN's state, or for a foreign guest from V to Ni afresh, with a moment on it.", "search": "The learned potential PET-MAD-S 1.6 let the guest fall, up to six times, to any lower state that it found within 2 Å or behind a barrier under 0.3 eV. It then pulled it in up to 16 directions until it rested in a well 2 Å or more away, and relaxed up to six of those paths. r²SCAN ran up to four of the lowest. From r²SCAN's start, another learned potential then made bands to up to 32 points around the guest, and r²SCAN ran up to three of the lowest. Where r²SCAN met a lower start, both searches proposed again from there, for up to six rounds in all. r²SCAN's lowest band from the last start that moves the guest 1.8 Å or more is given, with any that ends in a well preferred. In 4 of the voids a like guest's result pointed to a much lower path or site, so its path, or its whole structure with this guest in its place, was tried too, with more rounds from any lower start. ", "definitions": "The solution energy is the cell's with the guest, less the host's and that of an atom of the guest's element. Where the host relaxed to a lower state once the guest was taken out, that state is the reference (host_settled_by_eV). The barrier is the path's top over its start, and the top over the element is the sum of those two. Any settling of the glass along the path counts in its top and end. Where the guest's resting place includes the chief moves of a still lower state, which the same cell reached once a guest was taken out in another run, that one is the reference (host_settled_in_another_run_by_eV). An element's reference is its crystal, relaxed in each functional: white (β) Sn. A rate is (kT/h) exp(−barrier/kT), with that prefactor assumed, for a guest that is already at the start. It ignores the hop back, and so is no rate of diffusion. Neighbours lie within 0.45 Å of the sum of the two covalent radii. Charges and volumes are Bader's, and are null where the program warned of unstable basins at or beside the guest, and for Be, whose charges proved erratic. Moments are Hirshfeld's, and in a host that is otherwise no magnet a small one on the cell alone may be an artefact. atoms_near lists those within 3.6 Å of the guest, by their x, y and z from it in Å. band is at the one k-point, and gives each image's distance of the guest from its start in Å, and its energy in eV. Of the other bands, an unfinished one was usually stopped as too high, so its top is no saddle, and one to no well ends under 0.05 eV below its top. band's_warnings are the program's own codes. estimated_change_at_a_relaxed_volume_eV comes from the pressures and the bulk modulus, and isn't included in any value.", "lab_check": "This missed its check. It rests on three loose measurements of Cu's activation energy, with a mark of 25% on average. The last probably includes the energy of solution, and our mean top over the element is 58% under it. We found no value that we could use for amorphous Ta–N, Ta–Si–N, Ti–Si–N, W–N or a carbide. In 32 scored cases in metallic glasses the same barrier was on average 53% off, and too low in all. So these single hops' barriers and rates shouldn't be taken for those of long-range diffusion. No solution energy was checked.", "known_errors": "Sites differ, so in nitrides and carbides a case's mean solution energy has a standard error of about 0.24 eV (34% of its typical size), and its mean barrier one of 0.23 eV (18%). In other hosts those are 0.16 eV (26%) and 0.18 eV (16%). A missed path leaves a barrier too high, and a missed site leaves a solution energy too high and usually its barrier too low. A settling of the glass that no run exposed counts as binding, and leaves a solution energy too low. The later rounds of the search lowered the first round's top by over 0.1 eV in 161 of 791 voids. In 5% of hops the motion across the top is chiefly the host's, so the barrier of the guest's own step may differ. In 15 cases, a search twice as hard from another seed moved 90 solution energies by a mean of 0.24 eV (31% of their mean size): 22 down and 14 up by over 0.1 eV, and at worst by 2.0. It moved 88 barriers by a mean of 0.29 eV (22% of their mean size): 22 down and 24 up by over 0.1 eV, and at worst by 2.5. It moved those 15 cases' mean barriers by a mean of 0.16 eV (12% of their mean size). Going from the one k-point to the mesh moved 1309 barriers of voids and vacancies by a mean of 0.05 eV (5% of their mean size), and a 3×3×3 mesh then moved 16 voids' barriers by a mean of 0.02 eV (1% of their mean size). VASP's r²SCAN, on the same structures, differed from 23 barriers by a mean of 0.005 eV (0.5% of their mean size). The test of a top's order left 13 voids' barriers unchanged, 12 of them in metallic glasses. Three more, in trial cells of nitrides, gave no comparison, as the repeat found a lower start. No larger cell was tried.", "the_host": {"cells": "3 periodic cells with no surface, chosen from four or five for a low energy and no strong Bragg peak, though so small a cell can be partly ordered or demixed. Learned potentials quenched them from the melt (NEP89, under 1 GPa, at about 9, 30 and 100 K/ps), with springs to keep hot anions from pairing. The learned PET-MAD-S 1.6 annealed each briefly and kept whichever of 750 or more local disturbances, swaps of unlike atoms among them, lowered it, and r²SCAN relaxed it to about zero stress. Such a glass can still settle further, and a deposited film can be more porous, less pure or crystalline.", "atoms_in_a_cell": {"N": 33, "Si": 22, "Ta": 55}, "in_r²SCAN_without_spin": {"density_g_cm3": 12.28, "one_cell's_rough_bulk_modulus_GPa": 220, "states_at_the_Fermi_level_per_eV_and_atom": 0.37, "mean_Bader_charges_e": {"N": -1.72, "Si": -0.85, "Ta": 1.37}}}, "over_the_voids": {"solution_energy_eV": {"count": 6, "mean": {"r²SCAN": 1.38, "PBEsol": 1.33}, "r²SCAN's_range": [2.78], "r²SCAN's_standard_error": 0.33, "methods'_agreement_beyond_0.05_eV": {"on_each_member's_sign": {"agree": 6, "disagree": 0}, "on_each_pair's_order": {"agree": 14, "disagree": 1}}}, "barrier_eV": {"count": 6, "mean": {"r²SCAN": 1.86, "PBEsol": 1.84, "RPBE": 1.7}, "r²SCAN's_range": [1.0, 2.94], "r²SCAN's_standard_error": 0.28, "methods'_agreement_beyond_0.05_eV": {"on_each_member's_sign": {"agree": 6, "disagree": 0}, "on_each_pair's_order": {"agree": 13, "disagree": 0, "too_close_to_tell": 2}}}, "top_over_the_element_eV": {"count": 6, "mean": {"r²SCAN": 3.23, "PBEsol": 3.18, "RPBE": 3.1}, "r²SCAN's_range": [2.63, 3.79], "r²SCAN's_standard_error": 0.21, "methods'_agreement_beyond_0.05_eV": {"on_each_member's_sign": {"agree": 6, "disagree": 0}, "on_each_pair's_order": {"agree": 13, "disagree": 0, "too_close_to_tell": 2}}}}, "voids": [{"cell": 1, "solution_energy_eV": {"r²SCAN": 1.07, "PBEsol": 0.94, "RPBE": 1.13}, "barrier_eV": {"r²SCAN": 1.56, "PBEsol": 1.44, "RPBE": 1.32}, "top_over_the_element_eV": {"r²SCAN": 2.63, "PBEsol": 2.38, "RPBE": 2.46}, "end_over_start_eV": {"PBEsol": 1.31, "RPBE": 1.2}, "log10_of_the_hop's_rate_per_s": {"100 °C": {"r²SCAN": -8.2, "PBEsol": -6.5, "RPBE": -5.0, "spread": 3.2}, "400 °C": {"r²SCAN": 1.5, "PBEsol": 2.4, "RPBE": 3.2, "spread": 1.7}}, "in_r²SCAN": {"start's_distance_from_the_void_Å": 0.5, "at_the_start": {"neighbours": {"Si": {"count": 3, "shortest_Å": 2.52, "mean_Å": 2.68}, "Ta": {"count": 5, "shortest_Å": 2.73, "mean_Å": 2.98}}, "charge_e": -0.23, "volume_Å³": 20.6, "moment_μB": 0.0, "atoms_near": "Si -0.46 -0.60 -2.41; Si 1.40 1.34 1.83; Ta -1.54 0.55 2.19; Ta 2.11 0.53 -1.71; Ta 0.96 -1.51 2.15; Si -1.37 -2.18 1.26; N -1.58 2.27 -1.28; Ta -0.02 3.08 0.06; Si 2.90 -1.05 0.24; N 1.17 2.54 -1.68; N -1.55 2.59 1.48; Si -3.37 -0.21 0.32; Ta -2.79 0.69 -2.06"}, "host_atoms_displaced_over_1_Å_at_the_start": {"Si": 1}, "rise_in_the_cell's_pressure_on_insertion_GPa": 2.69, "estimated_change_at_a_relaxed_volume_eV": {"solution_energy": -0.14, "barrier": -0.06}, "at_the_top": {"neighbours": {"Si": {"count": 3, "shortest_Å": 2.56, "mean_Å": 2.67}, "Ta": {"count": 5, "shortest_Å": 2.77, "mean_Å": 3.08}}, "charge_e": -0.09, "volume_Å³": 22.5, "moment_μB": 0.0, "atoms_near": "Si 0.27 -1.95 1.64; Si 1.27 0.45 -2.27; Ta 0.19 1.51 2.32; Si -0.59 -2.71 -0.49; Ta -1.26 1.74 -1.98; Ta -0.89 -1.22 -2.60; Si -2.81 1.27 0.05; Ta 2.50 -0.57 2.08; Ta -1.90 -0.99 2.62; N 0.02 3.25 -1.13"}, "moving_most_across_the_top": "Si, 3.1 Å from the guest", "at_the_end": {"neighbours": {"Si": {"count": 2, "shortest_Å": 2.55, "mean_Å": 2.66}, "Ta": {"count": 5, "shortest_Å": 2.73, "mean_Å": 2.94}}, "charge_e": -0.12, "volume_Å³": 21.0, "moment_μB": 0.0}, "jump_Å": 2.47, "neighbours_left_behind": 5, "other_atoms_that_moved_over_1_Å": ["Si 1.7"], "band": [[0.0, 0.0], [0.0, 0.15], [0.4, 0.45], [1.0, 0.92], [1.06], [1.7, 1.18], [1.8], [2.1, 1.36], [2.5, 1.33]], "other_bands'_tops_eV": ["1.69", "1.91 (unfinished)", "3.27 (unfinished)"], "proposed_paths_that_gave_no_band": 1, "moved_with_spin": false, "rise_in_the_cell's_pressure_from_start_to_top_GPa": 0.51}}, {"cell": 1, "took_the_site_of_a_host_atom": "Si", "solution_energy_eV": {"r²SCAN": 0.68, "PBEsol": 0.78, "RPBE": 0.69}, "barrier_eV": {"r²SCAN": 2.13, "PBEsol": 2.0, "RPBE": 1.96}, "top_over_the_element_eV": {"r²SCAN": 2.81, "PBEsol": 2.78, "RPBE": 2.66}, "end_over_start_eV": {"r²SCAN": 1.81, "PBEsol": 1.45, "RPBE": 1.7}, "log10_of_the_hop's_rate_per_s": {"100 °C": {"r²SCAN": -15.9, "PBEsol": -14.1, "RPBE": -13.6, "spread": 2.3}, "400 °C": {"r²SCAN": -2.8, "PBEsol": -1.8, "RPBE": -1.6, "spread": 1.2}}, "in_r²SCAN": {"start's_distance_from_the_void_Å": 1.6, "at_the_start": {"neighbours": {"Si": {"count": 1, "shortest_Å": 2.78, "mean_Å": 2.78}, "Ta": {"count": 7, "shortest_Å": 2.79, "mean_Å": 3.0}}, "charge_e": -0.54, "volume_Å³": 23.5, "moment_μB": 0.0, "atoms_near": "Si 2.23 0.55 1.57; Ta -0.88 -1.27 2.32; Ta -1.41 1.53 -1.99; Ta -2.53 -1.32 -0.43; Ta 0.38 -2.89 0.21; Ta 2.31 1.64 -0.83; Ta 0.19 -1.75 -2.54; N 0.74 2.41 -1.95; N -2.05 2.48 -0.12; N -0.56 0.05 -3.25; Si 2.54 -0.60 -2.07; N -1.72 -2.78 0.91; N 0.86 -2.34 2.33; Ta -0.07 3.44 -0.33; N -0.12 3.08 1.84"}, "host_atoms_displaced_over_1_Å_at_the_start": {"Si": 4, "Ta": 1}, "rise_in_the_cell's_pressure_on_insertion_GPa": 3.04, "estimated_change_at_a_relaxed_volume_eV": {"solution_energy": -0.19, "barrier": -0.15}, "at_the_top": {"neighbours": {"Ta": {"count": 7, "shortest_Å": 2.71, "mean_Å": 3.14}}, "charge_e": -0.37, "volume_Å³": 25.4, "moment_μB": 0.0, "atoms_near": "Ta 1.51 1.58 -1.60; Ta -1.89 -1.26 1.55; Ta -0.53 -2.93 -0.43; N -0.21 -2.47 1.76; Si 2.42 -0.74 1.69; Ta -0.61 1.52 2.77; Si 1.59 -0.79 -2.73; Ta 1.12 2.99 0.88; N -1.01 2.98 1.21; Ta 2.98 -1.61 -0.55; N -0.15 2.27 -2.61; Ta 0.52 -1.22 3.25"}, "moving_most_across_the_top": "the guest", "at_the_end": {"neighbours": {"Si": {"count": 1, "shortest_Å": 2.94, "mean_Å": 2.94}, "Ta": {"count": 8, "shortest_Å": 2.75, "mean_Å": 3.03}}, "charge_e": -0.52, "volume_Å³": 24.8, "moment_μB": 0.0}, "jump_Å": 2.09, "neighbours_left_behind": 4, "other_atoms_that_moved_over_1_Å": ["Si 2.6"], "band": [[0.0, 0.0], [0.1, 0.1], [0.2, 0.61], [0.4, 1.21], [0.7, 1.87], [1.1, 2.04], [1.97], [1.7, 1.82], [1.9, 1.74], [2.0, 1.76], [2.1, 1.72]], "other_bands'_tops_eV": ["2.39", "4.00 (unfinished)", "4.54 (unfinished)", "5.69 (unfinished)"], "moved_with_spin": false, "rise_in_the_cell's_pressure_from_start_to_top_GPa": 1.02}}, {"cell": 2, "barrier_eV": {"r²SCAN": 2.94, "PBEsol": 3.09, "RPBE": 2.54}, "end_over_start_eV": {"r²SCAN": 2.64, "PBEsol": 2.84, "RPBE": 2.3}, "log10_of_the_hop's_rate_per_s": {"100 °C": {"r²SCAN": -26.9, "PBEsol": -28.8, "RPBE": -21.4, "spread": 7.4}, "400 °C": {"r²SCAN": -8.9, "PBEsol": -10.0, "RPBE": -5.9, "spread": 4.1}}, "host_settled_in_another_run_by_eV": {"r²SCAN": 0.66}, "in_r²SCAN": {"start's_distance_from_the_void_Å": 0.8, "at_the_start": {"neighbours": {"Si": {"count": 1, "shortest_Å": 2.55, "mean_Å": 2.55}, "Ta": {"count": 7, "shortest_Å": 2.77, "mean_Å": 2.98}}, "charge_e": -0.42, "volume_Å³": 21.3, "moment_μB": 0.0}, "host_atoms_displaced_over_1_Å_at_the_start": {"N": 3, "Ta": 1}, "rise_in_the_cell's_pressure_on_insertion_GPa": 1.98, "estimated_change_at_a_relaxed_volume_eV": {"solution_energy": -0.04, "barrier": -0.26}, "at_the_top": {"neighbours": {"N": {"count": 1, "shortest_Å": 2.26, "mean_Å": 2.26}, "Si": {"count": 2, "shortest_Å": 2.41, "mean_Å": 2.55}, "Ta": {"count": 7, "shortest_Å": 2.75, "mean_Å": 3.14}}, "charge_e": -0.07, "volume_Å³": 21.1, "moment_μB": 0.0, "atoms_near": "N -0.02 0.54 2.19; Si 1.66 -0.77 -1.58; Si -1.26 1.74 1.62; Ta -2.30 0.51 -1.42; N -1.76 -1.82 -1.17; Ta 2.02 -0.19 1.99; N -2.67 1.31 0.63; Ta 0.45 2.85 -1.07; Ta -0.19 -1.70 2.71; Ta -2.54 -1.94 0.68; Ta -0.68 -1.63 -2.86; N -2.16 -1.08 2.46; Ta 0.56 0.90 -3.31"}, "moving_most_across_the_top": "the guest", "at_the_end": {"neighbours": {"N": {"count": 1}, "Si": {"count": 2, "mean_Å": 2.53}, "Ta": {"count": 6, "shortest_Å": 2.66, "mean_Å": 3.02}}, "charge_e": -0.24, "volume_Å³": 21.3, "moment_μB": 0.0}, "jump_Å": 2.56, "neighbours_left_behind": 5, "other_atoms_that_moved_over_1_Å": ["Si 1.4", "Ta 1.2", "Si 1.1"], "band": [[0.0, 0.0], [0.0, 0.1], [0.1, 0.67], [0.1, 1.44], [0.7, 2.5], [2.0, 3.05], [2.6, 2.71]], "other_bands'_tops_eV": ["3.78 (unfinished)", "5.72 (unfinished)"], "proposed_paths_that_gave_no_band": 1, "moved_with_spin": false, "rise_in_the_cell's_pressure_from_start_to_top_GPa": 2.38}}, {"cell": 2, "took_the_site_of_a_host_atom": "Si", "solution_energy_eV": {"r²SCAN": 1.69, "PBEsol": 1.55, "RPBE": 1.6}, "barrier_eV": {"r²SCAN": 2.1, "PBEsol": 2.22, "RPBE": 2.02}, "top_over_the_element_eV": {"r²SCAN": 3.79, "PBEsol": 3.78, "RPBE": 3.62}, "end_over_start_eV": {"r²SCAN": 1.83, "PBEsol": 1.82, "RPBE": 1.73}, "log10_of_the_hop's_rate_per_s": {"100 °C": {"r²SCAN": -15.5, "PBEsol": -17.1, "RPBE": -14.4, "spread": 2.7}, "400 °C": {"r²SCAN": -2.6, "PBEsol": -3.5, "RPBE": -2.0, "spread": 1.5}}, "in_r²SCAN": {"start's_distance_from_the_void_Å": 2.2, "at_the_start": {"neighbours": {"Si": {"count": 2, "shortest_Å": 2.6, "mean_Å": 2.65}, "Ta": {"count": 6, "shortest_Å": 2.8, "mean_Å": 2.9}}, "charge_e": -0.51, "volume_Å³": 22.0, "moment_μB": 0.0, "atoms_near": "Si 0.76 1.61 -1.91; Si -1.79 -0.01 2.01; Ta 1.83 -1.23 -1.74; Ta -1.43 -1.86 -1.60; Ta 0.45 0.76 2.77; Ta -2.73 1.02 -0.14; Ta 1.82 -1.83 1.41; Ta -0.01 2.96 0.20; Si -0.33 -1.72 2.76; N 1.32 2.51 1.69; N 2.32 0.00 2.41; Si -2.83 -1.89 0.76"}, "host_atoms_displaced_over_1_Å_at_the_start": {"Si": 1}, "rise_in_the_cell's_pressure_on_insertion_GPa": 3.46, "estimated_change_at_a_relaxed_volume_eV": {"solution_energy": -0.26, "barrier": -0.13}, "at_the_top": {"neighbours": {"N": {"count": 1}, "Si": {"count": 2, "shortest_Å": 2.58, "mean_Å": 2.61}, "Ta": {"count": 8, "shortest_Å": 2.68, "mean_Å": 2.95}}, "charge_e": -0.27, "volume_Å³": 18.8, "moment_μB": 0.0, "atoms_near": "N -1.75 1.28 -0.95; Si 1.12 -1.63 1.66; Si 2.16 1.42 -0.49; Ta -0.91 0.01 2.52; Ta -0.28 -2.73 -0.26; Ta 0.05 2.00 -1.90; Ta 0.64 -0.94 -2.55; Ta 0.94 2.19 1.62; Ta -2.13 -0.44 -1.92; N -1.11 2.14 2.19; Ta 2.81 -1.81 -0.36; Ta -1.99 2.76 0.33; N -3.36 -0.82 -0.30; N -0.62 0.70 -3.37; N 1.28 -2.83 -1.69"}, "moving_most_across_the_top": "Si, 2.6 Å from the guest", "at_the_end": {"neighbours": {"N": {"count": 1, "shortest_Å": 2.22, "mean_Å": 2.22}, "Si": {"count": 2, "shortest_Å": 2.62, "mean_Å": 2.66}, "Ta": {"count": 7, "shortest_Å": 2.59, "mean_Å": 2.82}}, "charge_e": -0.19, "volume_Å³": 17.4, "moment_μB": 0.0}, "jump_Å": 2.26, "neighbours_left_behind": 3, "other_atoms_that_moved_over_1_Å": ["Si 2.8", "Ta 1.5", "Si 1.3"], "band": [[0.0, 0.0], [0.5, 0.52], [0.9, 1.31], [1.3, 1.58], [1.6, 1.37], [1.6, 1.66], [1.6, 2.17], [1.9], [2.1, 2.25], [2.3, 2.19], [2.3, 2.08]], "other_bands'_tops_eV": ["2.67", "3.26", "3.26", "3.30", "3.65 (unfinished)"], "moved_with_spin": false, "rise_in_the_cell's_pressure_from_start_to_top_GPa": 0.79}}, {"cell": 3, "solution_energy_eV": {"r²SCAN": 2.78, "PBEsol": 2.8, "RPBE": 2.78}, "barrier_eV": {"r²SCAN": 1.0, "PBEsol": 1.0, "RPBE": 1.02}, "top_over_the_element_eV": {"r²SCAN": 3.78, "PBEsol": 3.8, "RPBE": 3.81}, "end_over_start_eV": {"r²SCAN": 0.36, "PBEsol": -0.15, "RPBE": 0.32}, "log10_of_the_hop's_rate_per_s": {"100 °C": {"r²SCAN": -0.6, "PBEsol": -0.6, "RPBE": -0.9, "spread": 0.3}, "400 °C": {"r²SCAN": 5.7, "PBEsol": 5.7, "RPBE": 5.5, "spread": 0.2}}, "in_r²SCAN": {"start's_distance_from_the_void_Å": 1.2, "at_the_start": {"neighbours": {"N": {"count": 1, "shortest_Å": 2.4, "mean_Å": 2.4}, "Si": {"count": 2, "shortest_Å": 2.63, "mean_Å": 2.68}, "Ta": {"count": 6, "shortest_Å": 2.74, "mean_Å": 2.9}}, "charge_e": -0.01, "volume_Å³": 18.9, "moment_μB": 0.0}, "host_atoms_displaced_over_1_Å_at_the_start": {"N": 2, "Si": 2}, "rise_in_the_cell's_pressure_on_insertion_GPa": 3.71, "estimated_change_at_a_relaxed_volume_eV": {"solution_energy": -0.31, "barrier": 0.02}, "at_the_top": {"neighbours": {"N": {"count": 1, "shortest_Å": 2.18, "mean_Å": 2.18}, "Si": {"count": 1, "shortest_Å": 2.66, "mean_Å": 2.66}, "Ta": {"count": 8, "shortest_Å": 2.7, "mean_Å": 3.06}}, "charge_e": 0.06, "volume_Å³": 20.2, "moment_μB": 0.0, "atoms_near": "N -0.98 1.82 0.71; Si -0.74 -1.57 -2.02; Ta 1.81 -1.68 -1.09; Ta -1.64 -0.69 2.06; Ta 0.43 0.67 -2.82; N -1.45 1.51 -2.11; Ta 1.16 -0.45 2.76; N -0.09 -1.99 2.32; Ta -0.53 2.88 -0.99; Ta 0.13 2.22 2.28; Si 2.03 2.14 -1.51; Ta -2.83 0.04 -1.90; Ta -0.23 -3.36 0.69; N -2.30 -2.42 0.96; Si 3.50 0.29 -0.22; N 2.08 1.37 2.56; N -0.69 0.62 3.46"}, "moving_most_across_the_top": "the guest", "at_the_end": {"neighbours": {"N": {"count": 1, "shortest_Å": 2.19, "mean_Å": 2.19}, "Si": {"count": 1, "shortest_Å": 2.77, "mean_Å": 2.77}, "Ta": {"count": 8, "shortest_Å": 2.85, "mean_Å": 3.19}}, "charge_e": 0.27, "volume_Å³": 19.9, "moment_μB": 0.0}, "jump_Å": 2.11, "neighbours_left_behind": 3, "other_atoms_that_moved_over_1_Å": ["Ta 1.9", "Si 1.4", "Si 1.2", "Si 1.1"], "band": [[0.0, 0.0], [0.2, 0.19], [1.2, 0.99], [1.6, 0.04], [2.0, -0.14], [2.1, -0.19], [2.3, 0.02], [2.2, 0.07], [2.1, 0.21]], "band's_warnings": ["neb_end_point"], "other_bands'_tops_eV": ["2.02 (unfinished)", "2.35 (unfinished)", "2.00 (unfinished)"], "moved_with_spin": false, "rise_in_the_cell's_pressure_from_start_to_top_GPa": -0.13}}, {"cell": 3, "took_the_site_of_a_host_atom": "Ta", "solution_energy_eV": {"r²SCAN": 1.5, "PBEsol": 1.45, "RPBE": 1.44}, "barrier_eV": {"PBEsol": 1.32, "RPBE": 1.33}, "top_over_the_element_eV": {"r²SCAN": 2.9, "PBEsol": 2.77, "RPBE": 2.77}, "end_over_start_eV": {"r²SCAN": 1.23, "PBEsol": 1.28, "RPBE": 1.23}, "log10_of_the_hop's_rate_per_s": {"100 °C": {"r²SCAN": -6.0, "PBEsol": -4.9, "RPBE": -5.1, "spread": 1.1}, "400 °C": {"r²SCAN": 2.7, "PBEsol": 3.3, "RPBE": 3.2, "spread": 0.6}}, "in_r²SCAN": {"start's_distance_from_the_void_Å": 4.2, "at_the_start": {"neighbours": {"Si": {"count": 2, "shortest_Å": 2.74, "mean_Å": 2.8}, "Ta": {"count": 6, "shortest_Å": 2.78, "mean_Å": 2.97}}, "charge_e": -0.19, "volume_Å³": 22.0, "moment_μB": 0.0}, "host_atoms_displaced_over_1_Å_at_the_start": {"N": 2, "Si": 4, "Ta": 2}, "rise_in_the_cell's_pressure_on_insertion_GPa": 4.59, "estimated_change_at_a_relaxed_volume_eV": {"solution_energy": -0.46, "barrier": 0.08}, "at_the_top": {"neighbours": {"N": {"count": 1, "shortest_Å": 2.28, "mean_Å": 2.28}, "Si": {"count": 2, "shortest_Å": 2.6, "mean_Å": 2.6}, "Ta": {"count": 7, "shortest_Å": 2.86, "mean_Å": 3.23}}, "charge_e": 0.39, "volume_Å³": 21.4, "moment_μB": 0.0, "atoms_near": "N 1.44 0.86 -1.55; Si -0.10 -0.70 2.50; Si -2.14 0.60 -1.36; N 2.65 -0.14 0.62; Ta -2.45 -1.00 1.08; Ta -0.05 2.27 -1.86; Si -1.62 2.53 0.19; Ta 2.68 -0.78 -1.36; Ta 2.67 1.95 -0.23; Ta 2.28 -2.23 1.22; Ta 2.27 0.48 2.56; N 2.02 -2.68 -0.93; Ta -1.89 1.37 2.66; N -0.90 -2.11 -2.73"}, "moving_most_across_the_top": "the guest", "at_the_end": {"neighbours": {"N": {"count": 1, "shortest_Å": 2.41, "mean_Å": 2.41}, "Si": {"count": 3, "shortest_Å": 2.57, "mean_Å": 2.65}, "Ta": {"count": 6, "shortest_Å": 2.86, "mean_Å": 3.07}}, "charge_e": 0.1, "volume_Å³": 20.8, "moment_μB": 0.0}, "jump_Å": 2.21, "neighbours_left_behind": 4, "other_atoms_that_moved_over_1_Å": [], "band": [[0.0, 0.0], [0.2, 0.16], [0.6, 0.53], [1.1, 1.24], [1.6, 1.53], [1.9, 1.45], [2.2, 1.37]], "other_bands'_tops_eV": ["1.60", "1.92", "2.02 (unfinished)", "2.30 (unfinished)", "5.65 (unfinished)"], "moved_with_spin": false, "rise_in_the_cell's_pressure_from_start_to_top_GPa": -0.41}}], "run_times": ["a search for paths on the learned potential PET-MAD-S 1.6 (111 atoms): 2,854 s on 16 vCPUs (AMD EPYC).", "r²SCAN relaxations and elastic bands in our DFT code, for a guest in a void, 13 runs (111 atoms): 1,167 to 5,147 s each on 16 vCPUs (AMD EPYC, AMD EPYC 9755, AMD EPYC 9R45, Intel Xeon, Intel Xeon 6975P-C, Intel Xeon Platinum 8488C).", "searches for saddles and their ends with a learned potential, and not DFT, 10 runs (111 atoms): 35 to 98 s each on one shared H100.", "searches for lower electronic states, and single points in r²SCAN, PBEsol and RPBE, in our DFT code, 2 runs (111 atoms): 5,575 to 7,481 s each on 16 vCPUs (Intel Xeon).", "a search for paths on the learned potential PET-MAD-S 1.6, 4 runs (111 atoms): 927 to 3,239 s each on 4 vCPUs (AMD EPYC).", "r²SCAN relaxations and elastic bands in our DFT code, for a guest in a void, 12 runs (111 atoms): 35 to 150 s each on one H100.", "searches for lower electronic states, and single points in r²SCAN, PBEsol and RPBE, in our DFT code, 5 runs (110 to 111 atoms): 43 to 137 s each on one H100.", "r²SCAN relaxation of an element's crystal in our DFT code (2 atoms): 33 s on 8 vCPUs (AMD EPYC).", "PBEsol relaxation of an element's crystal in our DFT code (2 atoms): 26 s on 8 vCPUs (AMD EPYC).", "RPBE relaxation of an element's crystal in our DFT code (2 atoms): 28 s on 8 vCPUs (AMD EPYC).", "searches for lower electronic states, and single points in r²SCAN, PBEsol and RPBE, in our DFT code, 3 runs (110 atoms): 40 to 50 s each on one H200."]}